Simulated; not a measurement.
{"material": "amorphous SiO₂/largely crystalline HfO₂ with an oxide layer of 75% Sn and 25% Lu", "family": "dipole layers between amorphous silica and largely crystalline hafnia", "design": {"dopant": "Lu", "codopant": "Sn", "share": 75}, "added_cations_1e14_per_cm2": {"Lu": 1.81, "Sn": 5.44}, "method": "Learned potentials made this structure. NEP89 quenched the two films, and PET-MAD relaxed them, and then, with every mass set to 25 u, melted the middle of the stack at 5000 K, held it at 3200 K for 4.5 ps, cooled it to 1400 K in 9 ps and then to 100 K, and relaxed it. r²SCAN at 500 eV (PAW, Γ point, dipole correction) then relaxed it for up to 12 steps, towards 0.12 eV/Å. Atoms tagged 0 stayed where the potentials put them, and those tagged 2 moved as one body. The undoped stacks' and crystalline oxides' values were calculated beforehand in the DFT code, with the same PAW files. A threshold shift is the vacuum step of a blank, which is the same stack with a layer of HfO₂, less this stack's.", "check_against_measurements": "This method missed its check: for six elements, differences between mean shifts were 0.32 V off, where 0.25 was allowed and predicting no change gives 0.44. That supports a large change's direction, and not its size. The other quantities are unchecked. No measured shift was compared for Lu. No measured shift was compared for Sn.", "limits": "There is no silicon channel, gate metal or fixed charge, and the layer was put at the interface by hand. The potentials have no explicit long-range electrostatics. PET-MAD's energies favour large dipoles more than r²SCAN's do, so it probably exaggerates differences between layers. The slab's free faces can set its gap. The melt's height is fixed by an assumed volume for each oxide, which the added thickness mostly repeats.", "note": "This is one small glass. Its step scatters from glass to glass by 0.6 to 1.2 V, depending on the layer, so only the mean of many is a prediction. A state's shares are as the DFT code divides it among the atoms, and another division would give other shares.", "zero_of_the_shifts": "The blank only adds HfO₂ to HfO₂, which should shift nothing, yet its vacuum step lies 0.26 ± 0.05 V from that of the stack with no layer, for an unknown cause. So the zero of these shifts is unsure by about that much, and those from the blank were mostly more negative than the measured ones. This layer's mean shift is negative from the blank and positive from the stack with no layer, so the calculation doesn't show which way it moves a threshold.", "threshold_shift_of_all_cells_V": {"mean": -0.09, "standard_error": 0.071, "cells": 122, "mean_from_the_stack_with_no_layer": 0.162}, "r2SCAN": {"vacuum_step_hafnia_less_silica_eV": -2.19, "slab_gap_eV": 2.931, "highest_filled_state_shares": {"O": 0.91, "Si": 0.0, "Hf": 0.04, "Sn": 0.0, "Lu": 0.04}, "lowest_empty_state_shares": {"O": 0.59, "Si": 0.03, "Hf": 0.03, "Sn": 0.33, "Lu": 0.02}, "threshold_shift_V": 0.53, "largest_force_left_eV_per_angstrom": 0.123, "dopants": {"Lu": {"effective_coordination_number": 5.79, "oxygen_bond_angstrom": 2.238, "share_of_its_oxygens_on_Si": 0.31, "share_of_its_oxygens_on_Hf": 0.62}, "Sn": {"effective_coordination_number": 4.65, "oxygen_bond_angstrom": 2.011, "share_of_its_oxygens_on_Si": 0.52, "share_of_its_oxygens_on_Hf": 0.35}}, "Si_O_Si_bridges": 39, "oxygens_on_one_Si": 18, "O_O_bonds": 0}, "structure_from_the_learned_potentials": {"cell_angstrom": [10.5, 10.5, 29.0], "elements": "O O O O O O Si O O O O Si O Si O O O O O O Si Si O O O Si O O Si Si O O Si O O O Si Si O O O Si O Si O Si O O O O O Si Si Si O O Si Si O Si O Si O Si O O O Si O O O Si O Hf Hf O O Hf O Hf Hf O O Hf O O Hf O O O O O Hf Hf Hf O O O O O O Hf O Hf O O O Hf O Hf O Hf Hf Hf O O Hf O O O O O O Hf O O O O O O O O Hf O O O Hf Hf O O Hf Hf O O O O O O Sn Sn Sn Sn O Lu Lu O O O O O O Sn O O O O Sn", "tags": "01110010100100101010101110010100001011001011010001100111001001001101110112221122112222222111111122212222122211122111112121111222112112212122211111111111111111111111111", "positions_angstrom": [[5.513, 0.102, 5.454], [10.079, 0.791, 9.997], [9.434, 2.931, 13.027], [5.993, 7.003, 10.36], [1.048, 9.253, 6.217], [4.401, 6.578, 8.342], [4.349, 3.525, 9.598], [0.268, 1.223, 5.412], [5.41, 0.599, 12.478], [9.171, 1.807, 7.399], [7.974, 6.078, 5.284], [2.662, 2.644, 15.448], [6.774, 4.021, 6.263], [9.333, 6.546, 8.026], [7.103, 2.346, 11.389], [2.059, 8.61, 8.531], [9.713, 2.686, 16.293], [5.366, 3.629, 8.344], [9.609, 6.512, 9.607], [2.837, 3.448, 8.904], [5.006, 7.732, 9.303], [8.251, 4.642, 6.063], [4.589, 4.766, 10.645], [1.176, 4.899, 10.457], [1.832, 2.204, 16.803], [6.03, 10.327, 8.468], [4.247, 4.987, 6.3], [6.319, 0.23, 9.994], [10.263, 1.562, 8.551], [2.258, 8.652, 10.118], [8.074, 7.434, 7.471], [4.642, 2.486, 6.045], [9.298, 1.867, 5.778], [9.106, 3.44, 5.341], [0.347, 0.448, 12.675], [2.879, 0.58, 5.953], [5.871, 1.358, 11.106], [3.838, 5.583, 16.431], [4.71, 0.629, 7.927], [7.489, 8.835, 5.358], [9.364, 10.321, 14.942], [4.408, 0.924, 6.337], [1.347, 7.474, 10.77], [0.188, 9.988, 13.987], [7.22, 0.104, 7.414], [5.552, 5.835, 11.422], [5.75, 8.758, 8.23], [9.016, 5.047, 7.452], [2.831, 7.26, 6.396], [1.526, 2.235, 10.982], [1.847, 10.079, 10.745], [1.318, 0.357, 6.333], [1.547, 7.996, 7.123], [1.464, 3.428, 9.844], [4.715, 6.522, 12.661], [3.82, 1.619, 15.06], [7.268, 7.373, 6.038], [4.265, 6.544, 6.72], [2.789, 6.77, 16.117], [5.257, 3.793, 6.732], [1.049, 0.831, 7.87], [5.531, 8.715, 18.968], [5.643, 7.14, 6.078], [7.098, 10.354, 5.802], [4.622, 2.182, 10.461], [3.868, 8.43, 10.25], [0.276, 7.023, 7.406], [0.802, 0.768, 11.131], [6.905, 5.222, 12.033], [0.212, 3.083, 8.901], [8.124, 0.929, 5.14], [0.292, 6.241, 10.706], [4.146, 5.205, 18.034], [0.476, 1.935, 23.429], [0.477, 7.19, 23.427], [5.73, 3.088, 23.85], [8.788, 0.057, 17.485], [5.85, 3.433, 18.799], [9.231, 8.339, 23.852], [9.228, 9.774, 22.323], [0.533, 1.39, 19.928], [9.777, 7.217, 19.52], [2.222, 8.337, 23.853], [7.476, 7.191, 23.432], [7.476, 0.685, 21.842], [3.976, 0.685, 21.84], [2.227, 4.524, 22.33], [5.727, 8.339, 23.86], [9.227, 5.897, 23.801], [5.933, 1.752, 19.895], [7.107, 7.693, 14.804], [2.053, 10.029, 20.254], [7.827, 9.211, 16.29], [0.641, 6.542, 16.553], [7.668, 0.655, 19.286], [6.566, 10.406, 15.418], [7.48, 3.412, 22.036], [3.977, 5.936, 21.845], [0.48, 5.928, 21.848], [5.408, 9.797, 20.192], [0.478, 3.402, 22.038], [3.976, 7.187, 23.432], [5.724, 0.647, 23.797], [2.226, 9.772, 22.322], [7.709, 7.445, 17.7], [0.477, 8.652, 22.029], [2.23, 5.895, 23.802], [5.728, 4.528, 22.326], [1.021, 8.325, 17.447], [4.001, 0.884, 19.604], [9.125, 4.806, 20.062], [5.726, 9.776, 22.328], [9.231, 4.526, 22.329], [7.818, 6.432, 19.462], [5.519, 4.769, 20.232], [9.587, 5.254, 17.161], [2.45, 3.546, 18.313], [9.105, 2.013, 19.706], [2.225, 3.084, 23.858], [9.418, 9.945, 20.151], [3.977, 3.41, 22.041], [4.214, 2.566, 18.206], [2.458, 4.755, 20.184], [3.9, 6.36, 19.77], [7.279, 4.872, 18.16], [9.226, 0.645, 23.796], [3.978, 8.659, 22.043], [0.476, 0.678, 21.844], [0.474, 3.368, 18.957], [2.399, 2.135, 19.87], [7.476, 5.938, 21.848], [0.731, 0.278, 18.287], [0.633, 8.836, 19.366], [9.227, 3.087, 23.855], [5.725, 5.897, 23.8], [1.964, 7.244, 19.878], [7.477, 1.941, 23.425], [0.573, 5.61, 19.742], [7.476, 8.659, 22.041], [2.226, 0.642, 23.794], [3.976, 1.937, 23.426], [9.033, 3.54, 18.191], [1.558, 2.895, 14.315], [8.548, 5.081, 14.371], [5.264, 5.949, 15.722], [6.584, 9.587, 18.073], [9.945, 6.035, 12.062], [7.391, 2.332, 17.964], [10.279, 3.74, 14.575], [9.664, 6.813, 13.807], [5.591, 1.177, 14.347], [10.467, 0.792, 16.507], [1.51, 5.394, 17.922], [2.97, 9.139, 16.591], [7.634, 5.965, 16.197], [3.782, 10.442, 17.964], [6.467, 2.942, 14.339], [1.297, 10.31, 15.234], [6.004, 7.346, 19.82], [3.244, 4.109, 16.016], [4.172, 8.961, 14.875], [5.206, 7.475, 14.285], [0.195, 8.471, 13.456], [9.391, 7.498, 15.721], [0.613, 5.609, 14.721], [4.21, 7.966, 18.355], [7.598, 3.589, 12.846]]}, "structure_after_r2SCAN": {"cell_angstrom": [10.5, 10.5, 29.0], "elements": "O O O O O O Si O O O O Si O Si O O O O O O Si Si O O O Si O O Si Si O O Si O O O Si Si O O O Si O Si O Si O O O O O Si Si Si O O Si Si O Si O Si O Si O O O Si O O O Si O Hf Hf O O Hf O Hf Hf O O Hf O O Hf O O O O O Hf Hf Hf O O O O O O Hf O Hf O O O Hf O Hf O Hf Hf Hf O O Hf O O O O O O Hf O O O O O O O O Hf O O O Hf Hf O O Hf Hf O O O O O O Sn Sn Sn Sn O Lu Lu O O O O O O Sn O O O O Sn", "tags": "01110010100100101010101110010100001011001011010001100111001001001101110112221122112222222111111122212222122211122111112121111222112112212122211111111111111111111111111", "positions_angstrom": [[5.513, 0.102, 5.454], [10.092, 0.786, 9.984], [9.48, 2.991, 12.842], [6.037, 6.965, 10.3], [1.048, 9.253, 6.217], [4.401, 6.578, 8.342], [4.345, 3.501, 9.584], [0.268, 1.223, 5.412], [5.493, 0.52, 12.382], [9.171, 1.807, 7.399], [7.974, 6.078, 5.284], [2.808, 2.842, 15.129], [6.774, 4.021, 6.263], [9.333, 6.546, 8.026], [7.104, 2.382, 11.304], [2.059, 8.61, 8.531], [9.884, 2.878, 16.039], [5.366, 3.629, 8.344], [9.607, 6.538, 9.603], [2.837, 3.448, 8.904], [5.024, 7.726, 9.286], [8.251, 4.642, 6.063], [4.58, 4.737, 10.64], [1.169, 4.914, 10.433], [1.979, 2.426, 16.495], [6.03, 10.327, 8.468], [4.247, 4.987, 6.3], [6.375, 0.225, 9.97], [10.263, 1.562, 8.551], [2.284, 8.649, 10.109], [8.074, 7.434, 7.471], [4.642, 2.486, 6.045], [9.298, 1.867, 5.778], [9.106, 3.44, 5.341], [0.398, 0.539, 12.589], [2.879, 0.58, 5.953], [5.9, 1.356, 11.047], [4.018, 5.763, 16.116], [4.71, 0.629, 7.927], [7.489, 8.835, 5.358], [9.521, 10.459, 14.826], [4.408, 0.924, 6.337], [1.366, 7.482, 10.767], [0.291, 10.044, 13.846], [7.22, 0.104, 7.414], [5.559, 5.814, 11.36], [5.75, 8.758, 8.23], [9.016, 5.047, 7.452], [2.831, 7.26, 6.396], [1.566, 2.254, 10.93], [1.891, 10.086, 10.719], [1.318, 0.357, 6.333], [1.547, 7.996, 7.123], [1.462, 3.45, 9.812], [4.716, 6.585, 12.549], [3.877, 1.714, 14.783], [7.268, 7.373, 6.038], [4.265, 6.544, 6.72], [2.963, 6.945, 15.797], [5.257, 3.793, 6.732], [1.049, 0.831, 7.87], [5.754, 8.866, 18.723], [5.643, 7.14, 6.078], [7.098, 10.354, 5.802], [4.619, 2.152, 10.438], [3.893, 8.415, 10.248], [0.276, 7.023, 7.406], [0.856, 0.792, 11.056], [6.885, 5.223, 12.048], [0.204, 3.089, 8.889], [8.124, 0.929, 5.14], [0.299, 6.262, 10.682], [4.315, 5.366, 17.716], [0.671, 2.112, 23.129], [0.672, 7.367, 23.127], [5.924, 3.266, 23.55], [9.022, 0.258, 17.294], [6.017, 3.559, 18.518], [9.425, 8.517, 23.552], [9.422, 9.952, 22.023], [0.726, 1.593, 19.653], [9.939, 7.421, 19.256], [2.416, 8.515, 23.553], [7.671, 7.369, 23.132], [7.671, 0.863, 21.542], [4.171, 0.863, 21.54], [2.422, 4.702, 22.03], [5.922, 8.517, 23.56], [9.422, 6.075, 23.5], [6.083, 1.918, 19.644], [7.437, 7.717, 14.262], [2.266, 10.214, 19.954], [8.106, 9.365, 16.196], [0.791, 6.706, 16.262], [7.871, 0.864, 19.086], [6.746, 10.352, 15.259], [7.675, 3.589, 21.736], [4.171, 6.114, 21.545], [0.674, 6.106, 21.548], [5.524, 9.955, 19.919], [0.673, 3.58, 21.738], [4.171, 7.365, 23.132], [5.918, 0.825, 23.497], [2.42, 9.95, 22.022], [7.762, 7.605, 17.484], [0.671, 8.83, 21.729], [2.424, 6.073, 23.502], [5.923, 4.706, 22.026], [1.196, 8.492, 17.176], [4.152, 1.02, 19.286], [9.326, 4.983, 19.812], [5.921, 9.954, 22.028], [9.425, 4.704, 22.029], [7.995, 6.576, 19.246], [5.697, 4.934, 19.928], [9.764, 5.487, 17.044], [2.633, 3.72, 18.021], [9.293, 2.227, 19.479], [2.419, 3.262, 23.558], [9.623, 10.147, 19.88], [4.172, 3.588, 21.741], [4.385, 2.712, 17.894], [2.637, 4.944, 19.88], [4.1, 6.523, 19.468], [7.454, 5.011, 17.935], [9.42, 0.822, 23.496], [4.172, 8.837, 21.743], [0.671, 0.856, 21.544], [0.66, 3.541, 18.666], [2.594, 2.323, 19.582], [7.67, 6.116, 21.548], [0.95, 0.485, 18.018], [0.829, 9.017, 19.078], [9.422, 3.265, 23.555], [5.92, 6.075, 23.5], [2.151, 7.426, 19.561], [7.672, 2.119, 23.125], [0.752, 5.805, 19.417], [7.671, 8.837, 21.741], [2.42, 0.82, 23.494], [4.17, 2.115, 23.126], [9.222, 3.699, 17.929], [1.689, 3.106, 14.014], [8.606, 5.1, 14.288], [5.465, 6.201, 15.472], [6.853, 9.792, 17.933], [9.936, 6.058, 12.029], [7.576, 2.476, 17.722], [10.402, 3.93, 14.267], [9.466, 7.0, 13.651], [5.64, 1.063, 14.243], [10.685, 1.007, 16.26], [1.716, 5.562, 17.602], [3.156, 9.259, 16.288], [7.749, 6.089, 16.028], [3.991, 10.584, 17.63], [6.552, 2.82, 14.272], [1.458, 10.385, 15.021], [6.187, 7.52, 19.622], [3.473, 4.286, 15.647], [4.436, 9.176, 14.566], [5.456, 7.664, 13.966], [0.202, 8.534, 13.331], [9.478, 7.658, 15.603], [0.625, 5.803, 14.478], [4.466, 8.108, 18.047], [7.616, 3.569, 12.788]]}, "run_times": ["melt and quench of 2 cells with the learned potential PET-MAD, 64 runs (167 atoms): 2,305 to 6,877 s each on 4 vCPUs (AMD EPYC, Intel Xeon).", "r²SCAN relaxation, 128 runs (167 atoms): 154 to 1,148 s each on 16 vCPUs (AMD EPYC, Intel Xeon).", "HSE06 single point, 4 runs (167 atoms): 559 to 958 s each on 16 vCPUs (AMD EPYC, Intel Xeon)."]}